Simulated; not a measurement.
{"formula": "Sr4Ti3IrO12", "space_group": "P4/m", "property": "dielectric response", "method": {"name": "r²SCAN+U (U = 1.4 eV on Ti) finite displacements for the vibrations and the Born charges, by forces and Berry phases, and HSE06 perturbation theory for the electronic permittivity, at 0 K, in its magnetic order and averaged over that order's domains", "program": "dft", "known_error": "In our tests of this method on magnetic insulators in which HSE06 gave a value, most of them with a U, the electronic permittivity was typically 5% from the measured one (12 crystals, whose mean errors reached 10%), and the static one typically 7% (15, many measured at room temperature, whose mean errors reached 21%), but no tested crystal had a moment on a 4d or 5d metal."}, "notes": ["Perturbation theory here doesn't take r²SCAN with spin, so the electronic permittivity is HSE06's, on the same structure.", "The indices and the reflectance, at normal incidence, hold well below the gap and above the vibrations, and the polarisability is by Clausius and Mossotti's relation. A single permittivity is a mean over directions, and the single index and the reflectance follow from the mean electronic permittivity. The principal indices are listed lowest first, and the birefringence is their spread.", "Tensors have x along a and y in the plane of a and b, and a Born tensor is that of the atom at its site's listed position, with a row for each direction of the field. An element's sites are numbered in the structure's order.", "The listed frequencies are harmonic, at Γ and transverse, with each degenerate set given once. Stability away from Γ wasn't calculated.", "The remaining notes are on the crystal's structure and ground state.", "The ground state's band edges weren't searched for again with spin–orbit coupling, so its gap with that may be too wide. The ground state's two gaps alone don't show whether spin–orbit coupling has inverted the bands.", "With spin–orbit coupling a gap in r²SCAN is usually too narrow, unless the bands are inverted, so it needn't be nearer the real one than the gap without.", "The magnetic orders were compared without spin–orbit coupling, which is strong on Ir, and can change which is lowest.", "r²SCAN can choose the wrong magnetic order, or give one to a crystal that really has none."], "caution": "Some of these results are doubtful; see the notes after them.", "values": {"static_permittivity": 79.6, "electronic_permittivity": 5.81, "ionic_permittivity": 73.8, "refractive_index": 2.41, "principal_refractive_indices": [2.331, 2.451, 2.451], "birefringence": 0.12, "reflectance_below_the_gap": 0.171, "electronic_polarisability_Å3_per_formula_unit": 35.3, "static_permittivity_tensor": [[68.3, 0, 0], [0, 68.3, 0], [0, 0, 102]], "electronic_permittivity_tensor": [[6.01, 0, 0], [0, 6.01, 0], [0, 0, 5.43]], "born_charges_e": [{"site": "Sr", "mean": 2.55, "tensor": [[2.61, 0.02, 0], [-0.01, 2.46, 0], [0, 0, 2.57]]}, {"site": "Ti1", "mean": 6.81, "tensor": [[6.84, 0.24, 0], [-0.24, 6.84, 0], [0, 0, 6.76]]}, {"site": "Ti2", "mean": 8.0, "tensor": [[8.63, -0.68, 0], [0.68, 8.63, 0], [0, 0, 6.73]]}, {"site": "Ti3", "mean": 7.06, "tensor": [[6.7, -0.24, 0], [0.24, 6.7, 0], [0, 0, 7.79]]}, {"site": "Ir", "mean": 3.75, "tensor": [[4.51, 0.07, 0], [-0.07, 4.51, 0], [0, 0, 2.24]]}, {"site": "O1", "mean": -3.16, "tensor": [[-2.08, 0.02, 0], [-0.02, -2.08, 0], [0, 0, -5.33]]}, {"site": "O2", "mean": -2.59, "tensor": [[-1.42, 0.03, 0], [-0.03, -1.42, 0], [0, 0, -4.94]]}, {"site": "O3", "mean": -3.11, "tensor": [[-3.67, -1.73, 0], [-1.7, -3.71, 0], [0, 0, -1.96]]}, {"site": "O4", "mean": -2.96, "tensor": [[-3.75, 2.03, 0], [1.77, -3.78, 0], [0, 0, -1.36]]}], "infrared_active_frequencies_cm-1": [98, 109, 117, 162, 170, 186, 246, 263, 283, 291, 314, 344, 359, 466, 492, 508, 530, 581, 585], "permittivity_that_each_adds": [28.4, 4.45, 15.5, 0.04, 0.84, 13.5, 0.51, 0.64, 0.08, 2.0, 4.22, 0.66, 0.63, 0.08, 0.11, 0.16, 0.41, 0.5, 1.11], "other_optical_frequencies_cm-1": [44, 93, 105, 111, 120, 139, 144, 189, 261, 298, 327, 332, 420, 427, 465, 518, 597, 651, 748, 816, 825], "highest_polar_longitudinal_frequency_cm-1": 791}, "structure": {"cell": {"a": 5.506, "c": 7.903}, "sites": [["Sr", "4i", 0, 0.5, 0.2444], ["Ti", "1a", 0, 0, 0], ["Ti", "1b", 0, 0, 0.5], ["Ti", "1c", 0.5, 0.5, 0], ["Ir", "1d", 0.5, 0.5, 0.5], ["O", "2g", 0, 0, 0.2496], ["O", "2h", 0.5, 0.5, 0.2441], ["O", "4j", 0.2306, 0.2676, 0], ["O", "4k", 0.2246, 0.7278, 0.5]], "relaxed_in": "r²SCAN", "starting_structure": "a calculated one from the Open Quantum Materials Database"}, "ground_state": {"method": "r²SCAN", "program": "dft", "energy_above_hull_meV_per_atom": 0, "magnetic_order": "antiferromagnetic"}, "notes_on_the_results": {"notes": ["Those differ slightly, which adds to the error of any difference between the runs, and can by itself fail a check.", "In r²SCAN the gap is under 0.3 eV, so the crystal was relaxed again in r²SCAN+U, with a U of 1.4 eV on Ti. These results are for that crystal, and the structure that is given is the one from which it began. The new cell is 0.2% larger, and its gap on the k-mesh is 0.31 eV.", "Of the 73.8 that the ions add to the mean permittivity, 28.4 comes from the vibration at 98 cm⁻¹ (kinetic energy 57% Ti, 18% O and 17% Ir), 15.5 from that at 117 cm⁻¹ (48% Sr, 22% Ir, 16% Ti and 15% O) and 13.5 from that at 186 cm⁻¹ (47% O and 38% Ti). The polar vibrations' mean frequency, weighted by what each adds and taken over inverse squares, is 121 cm⁻¹.", "The lowest optical vibration's kinetic energy is 98% O, and the highest one's 100% O.", "Spin–orbit coupling more than halves the gap in r²SCAN, so these values, which leave it out, may be far off.", "Where the gap without exact exchange is narrow or closed, as it is here, HSE06's electronic permittivity can be far off.", "The structure's symmetry forbids piezoelectricity.", "For comparison, the crystal was relaxed again and calculated wholly in PBEsol, with a U of 2.5 eV on Ir. Against the new cell's, its volume there is 1.5% smaller. Its gap on the k-mesh is then 0.48 eV. That gives a mean electronic permittivity of 8.43 and a static one of 97.0, with the lowest vibration at 49 cm⁻¹. That relaxation, and any run in PBEsol with phonons or Berry phases, count in this record's times, but not in its values.", "The remaining notes are on the crystal's structure and ground state.", "The crystal's relaxation began in space group P-1 with 20 atoms in the primitive cell, and ended within 0.03 Å of the higher symmetry of space group P4/m.", "Without a U, the gap in r²SCAN of a compound with moments on an open d shell can be several times too narrow.", "Spin–orbit coupling takes the ground state's largest spin moment from 0.37 to 0.09 μB."]}, "run_times": {"this_property": ["r²SCAN+U single point, 2 runs (40 atoms, spin-polarised): 31 s (16 k-points) and 2.5 min (128 k-points) on 16 vCPUs (Intel Xeon).", "r²SCAN+U relaxation, 2 runs (40 atoms, spin-polarised): 2.5 min (90 k-points, 2 steps) and 3.5 min (36 k-points, 9 steps) on 16 vCPUs (Intel Xeon).", "r²SCAN+U single point with band energies, 2 runs (40 atoms, 90 k-points, spin-polarised): 3.0 min (bands at 80 k-points) and 5.3 min (bands at 175 k-points) on 16 vCPUs (Intel Xeon).", "r²SCAN+U finite-difference Γ-point phonons with their ground state (40 atoms, 90 k-points, spin-polarised): 4.7 h on 16 vCPUs (Intel Xeon).", "r²SCAN+U single point with Berry-phase polarisation (40 atoms, 5×5×5 k-mesh, spin-polarised): 11 min on 16 vCPUs (Intel Xeon).", "r²SCAN+U single point with Berry-phase polarisation, 60 runs (40 atoms, 5×5×5 k-mesh, spin-polarised): 2.1 to 8.4 min each on 16 vCPUs, summing to 4.6 h.", "HSE06 single point (40 atoms, 16 k-points, spin-polarised): 3.0 min on 16 vCPUs (Intel Xeon).", "HSE06 DFPT permittivity and Born charges with their ground state (40 atoms, 16 k-points, further k-points of its own for the field's response, spin-polarised): 2.0 h on 32 vCPUs (Intel Xeon).", "PBEsol+U single point, 5 runs (40 atoms, spin-polarised): from 16 s (16 k-points) to 1.9 min (128 k-points) on 16 vCPUs, summing to 3.6 min.", "PBEsol+U search for the lowest filling of the orbitals (40 atoms, 8 k-points, spin-polarised, light settings): 3.3 min on 4 vCPUs (Intel Xeon).", "PBEsol+U single point (40 atoms, 16 k-points, spin-polarised): 47 s on 16 vCPUs (Intel Xeon).", "PBEsol+U relaxation, 2 runs (40 atoms, spin-polarised): 59 s (36 k-points, 10 steps) and 2.7 min (90 k-points, 2 steps) on 16 vCPUs.", "PBEsol+U single point with band energies, 2 runs (40 atoms, 90 k-points, spin-polarised): 3.2 min (bands at 175 k-points) and 3.5 min (bands at 81 k-points) on 16 vCPUs (Intel Xeon).", "PBEsol+U DFPT Γ-point phonons, permittivity and Born charges with their ground state (40 atoms, 90 k-points, further k-points of its own for the field's response, spin-polarised): 63 min on 16 vCPUs (Intel Xeon).", "Together these used 242 vCPU-hours."]}}